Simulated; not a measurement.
{"formula": "Cd2OSe", "space_group": "I-42d", "property": "piezoelectric response", "method": {"name": "r²SCAN, from the Berry phases and stresses of strained cells, the Born charges and the vibrations at Γ, at 0 K", "program": "dft", "known_error": "In our tests of r²SCAN on three crystals like wurtzite, d₃₃ was 2 to 20% from the measured one, and a soft crystal's coefficients, or those whose electrons' and atoms' parts largely cancel, can be much further off."}, "notes": ["The coefficients are the independent ones of one domain, in Voigt's notation, with x along a and y in the plane of a and b. e is for a held strain, and d for a free crystal. Both change sign in the inverted crystal.", "The remaining notes are on the crystal's structure and ground state.", "The gap of an oxide of Zn, Cd, In or tetravalent Sn in r²SCAN is often half the real one."], "caution": "Some of these results are doubtful; see the notes after them.", "values": {"largest_longitudinal_e_C_per_m2": null, "largest_longitudinal_d_pC_per_N": null, "largest_shear_d_pC_per_N": null, "size_of_hydrostatic_d_pC_per_N": null, "largest_longitudinal_g_mV_m_per_N": null, "largest_thickness_coupling_k2_percent": null, "largest_shear_thickness_coupling_k2_percent": null, "largest_clamped_film_e31f_C_per_m2": null, "largest_harvesting_figure_GPa": null, "e_C_per_m2": null, "d_pC_per_N": null}, "structure": {"cell": {"a": 5.609, "c": 10.962}, "sites": [["Cd", "8d", 0.1815, 0.25, 0.125], ["O", "4a", 0, 0, 0], ["Se", "4b", 0, 0, 0.5]], "relaxed_in": "r²SCAN", "starting_structure": "a calculated one from the Alexandria database"}, "ground_state": {"method": "r²SCAN", "program": "dft", "energy_above_hull_meV_per_atom": 84, "magnetic_order": "none"}, "notes_on_the_results": {"notes": ["The numbers that follow are only as calculated, and are too unsure to count as results. In r²SCAN the least direct gap is only 0.29 eV, under our limit of 0.3 eV, below which the response to a field may not be converged.", "Piezoelectric stress coefficients, with x along a and y in the plane of a and b: e₁₄ = −0.52 and e₃₆ = −0.42 C/m². Strain coefficients, for a free crystal, as calculated but too unsure to count: d₁₄ = −18.3 and d₃₆ = −23.2 pC/N.", "Elastic constants, with the atoms free and no field: C₁₁ = 85.9, C₁₂ = 69.6, C₁₃ = 70.7, C₃₃ = 85.2, C₄₄ = 28.3 and C₆₆ = 18.0 GPa.", "The longitudinal e is largest in size along (x, y, z) = (0.58, 0.58, 0.58), at −0.56 C/m². Of that, +0.73 comes from the electrons with the atoms held, and −1.29 from the atoms' shifts.", "A plate's most nearly longitudinal thickness vibration has a coupling k² of up to 2.5%, with the plate's normal along (x, y, z) = (0.59, 0.59, 0.54). Along it, the static permittivity with the cell held is 12.9, and the stiffness against stretching is 108 GPa. A shear thickness vibration's k² is up to 7.8%, with the normal along the lattice's [110]. Its motion is along (x, y, z) = (0.00, 0.00, 1.00), with an e of 0.52 C/m² in size and a stiffness at zero field of 28.3 GPa. The static permittivity along that normal is 12.6.", "In a film that its substrate holds in the plane, the transverse coefficient e₃₁,f, which is the charge on its faces for a stretch in the plane, is up to 0.59 C/m² in size, with the film's normal along (x, y, z) = (0.56, 0.56, 0.61). With that normal, e₃₁,f is +0.59 C/m² for a stretch along (x, y, z) = (−0.43, −0.43, 0.80), against +0.57 for one across that. Of the +0.59, −0.75 comes from the electrons with the atoms held, and +1.34 from the atoms' shifts, to which the vibration at 167 cm⁻¹ (70% Se and 29% Cd, by kinetic energy) gives +0.76. The harvesting figure e₃₁,f²/ε is up to 3.0 GPa, with the normal along (x, y, z) = (0.56, 0.56, 0.61), where the film's relative permittivity is 13.3.", "In size, the largest longitudinal d is 11.5 pC/N, along (x, y, z) = (0.58, 0.58, 0.58). The largest voltage coefficient g of a plate with electrodes on its faces, which is d over the free crystal's permittivity, both along its normal, is 92.6 mV m/N, along (x, y, z) = (0.58, 0.58, 0.57). The largest shear coefficient of any cut is 23.2 pC/N in size, with the field along c, and the shear in the plane normal to the field. The crystal isn't polar, so an equal pressure on all sides gives no polarisation.", "A run warned that its k-mesh is coarse for the Berry phase, since the states at two neighbouring points overlap by only 0.80. So e and the figures that follow from it may be off, by an amount that we haven't tested."]}, "run_times": {"this_property": ["r²SCAN DFPT Γ-point phonons, permittivity and Born charges with their ground state (8 atoms, 245 k-points, further k-points of its own for the field's response): 74 s on 16 vCPUs (AMD EPYC).", "r²SCAN single point with Berry-phase polarisation, 3 runs (8 atoms, 8×8×8 k-mesh): 27 to 42 s each on 4 vCPUs (AMD EPYC), summing to 1.8 min.", "r²SCAN single point with Berry-phase polarisation, 2 runs (8 atoms, 8×8×8 k-mesh): 18 to 20 s each on 16 vCPUs (AMD EPYC).", "Together these used 37 vCPU-minutes."]}}